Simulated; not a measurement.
{"formula": "NaCeSnCl6", "space_group": "P-31c", "property": "magnetic ground state among collinear orders", "method": {"name": "r²SCAN+U (U = 1 eV on Ce)", "program": "dft", "known_error": "On oxides and halides of Ce and uranium we have tested it on only two measured magnets, which are too few to give its error."}, "notes": ["The moments are spins alone, and a site's is that within a sphere whose radius is about 0.4 of its atom's shortest bond.", "The values with spin–orbit coupling rest on a further run, with no atom moved and the spins started along c. All the others leave it out. A small change in Ce's spin doesn't show that the coupling matters little.", "This is the lowest state found from seven collinear starts.", "In our tests on UO₂, CeO₂ and CeF₃, the gap in r²SCAN+U was about 1 to 3 eV too narrow (against the measured gaps in Chen and Kaltsoyannis, J. Phys. Chem. C 126, 11426, 2022; Lukens et al., Chemical Science, 2023; and Itoh et al., Journal of Luminescence, 2009)."], "caution": "Some of these results are doubtful; see the notes after them.", "values": {"magnetic_order": "ferromagnetic", "kind_of_order_is_decided_in_this_method": false, "net_moment_μB_per_formula_unit": 1.0, "magnetisation_T": 0.044, "site_moments_μB": {"Ce": 0.99}, "with_spin_orbit": {"sizes_of_spin_moments_μB": {"Ce": 0.98}, "net_spin_moment_μB_per_formula_unit": 0.99}, "without_it_on_the_same_k_points": {"sizes_of_spin_moments_μB": {"Ce": 0.99}, "net_spin_moment_μB_per_formula_unit": 1.0}}, "structure": {"cell": {"a": 7.049, "c": 12.344}, "sites": [["Na", "2c", "1/3", "2/3", 0.25], ["Ce", "2d", "2/3", "1/3", 0.25], ["Sn", "2b", 0, 0, 0], ["Cl", "12i", 0.0019, 0.3408, 0.6264]], "relaxed_in": "r²SCAN+U (U = 1 eV on Ce)", "starting_structure": "a calculated one from the Alexandria database"}, "ground_state": {"method": "r²SCAN+U", "program": "dft", "energy_above_hull_meV_per_atom": 58}, "notes_on_the_results": {"notes": ["The magnetic order is undecided, since the lowest states are too close to rank with confidence. One of them has opposed spins and no net moment, and the values are for another. The spins lie 7.0 Å or more apart and hardly couple, so they would be paramagnetic at all but the lowest temperatures.", "The electrons with a U may settle in several states, and this is the lowest that a search found in this cell. The moment on Ce is the spin alone, without the orbital moment, which opposes the spin and is usually larger. A run that starts from free atoms' orbitals, with high parallel spins, ends instead in another insulating state. That lies 24 meV per atom above the lowest state that a search of the orbitals finds, with both on a starting guess that a learned potential had relaxed and DFT hadn't."]}}